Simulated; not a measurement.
{"formula": "SrScO(BO3)", "space_group": "Pnma", "property": "lattice thermal conductivity", "of": {"temperature_K": 600}, "method": {"name": "the phonons' Boltzmann equation with three-phonon, four-phonon and isotope scattering, and wave-like tunnelling between branches, on forces from r²SCAN", "program": "The DFT code, phono3py 4.13 and FourPhonon 1.3, with our own scripts for the force constants", "known_error": "In our test of r²SCAN near 300 K on 7 crystals with such strongly damped phonons, it was typically a factor of 1.4 from the measured value, and mostly too low."}, "notes": ["The crystal is taken as perfectly ordered, and any mixing of its elements on one kind of site, as in a solid solution, would usually lower the conductivity, and greatly if their masses differ widely.", "The conductivity is a mean over directions, for the perfect lattice as it is at 0 K, whether or not that survives to this temperature.", "The force constants were fitted to the forces in 50 randomly displaced supercells, with Born charges found by perturbation theory with r²SCAN.", "The strongest bonds set the cubic forces' share, which says little of a loosely held atom.", "The carriers' medians are weighted by the heat that each mode carries, and that of the free path needn't be the product of the other two. These medians follow whichever modes still carry the heat, so more scattering can raise them.", "Branches are counted from the lowest at each wavevector.", "The phonons' mesh has 195 wavevectors, and a listed mode's share of the heat is that of all its equivalent wavevectors together. The modes nearest Γ also stand for the longer waves that the mesh misses, so their shares, and those of the lowest frequencies, depend on the mesh. The four-phonon rates are sampled at random, so the lifetime and share of a mode that is scattered mostly that way can be far off.", "Tunnelling between branches is in the conductivity, and is left out of the shares of the heat and of the medians.", "Wavevectors q are in the reciprocal axes of the conventional cell.", "The remaining notes are on the crystal's structure and ground state.", "The gap in r²SCAN is typically 20 to 30% too narrow, by our tests."], "caution": "Some of these results are doubtful; see the notes after them.", "structure": {"cell": {"a": 10.746, "b": 3.389, "c": 9.623}, "sites": [["Sr", "4c", 0.0913, 0.25, 0.1544], ["Sc", "4c", 0.11, 0.25, 0.5596], ["B", "4c", 0.1954, 0.25, 0.8595], ["O", "4c", -0.007, 0.25, 0.3878], ["O", "4c", 0.0704, 0.25, 0.8845], ["O", "4c", 0.2435, 0.25, 0.7264], ["O", "4c", 0.2759, 0.25, 0.9734]], "relaxed_in": "r²SCAN", "starting_structure": "a guess, made by putting other elements into a known structure and scaling its cell"}, "values": {"conductivity_W_per_m_K": 2.8, "conductivity_by_axis_W_per_m_K": {"a": 2.2, "b": 4.0, "c": 2.2}, "isotopically_pure_conductivity_W_per_m_K": 2.9, "conductivity_in_100_nm_grains_W_per_m_K": 2.5, "conductivity_by_axis_within_one_100_nm_grain_W_per_m_K": {"a": 1.9, "b": 3.5, "c": 1.9}, "frequency_below_which_heat_is_carried_in_100_nm_grains_cm-1": {"50%": 86, "90%": 254}, "percent_of_heat_by_the_lowest_three_branches_in_100_nm_grains": 48, "lattice_thermal_diffusivity_mm2_per_s": 0.96, "isochoric_heat_capacity_MJ_per_m3_K": 2.91, "heat_carriers": {"median_free_path_nm": 9.0, "median_speed_km_per_s": 3.1, "median_lifetime_ps": 3.0, "percent_of_heat_capacity_that_carries_half_the_heat": 1.3}, "frequency_below_which_heat_is_carried_cm-1": {"50%": 76, "90%": 230}, "percent_of_heat_by_frequency_cm-1": {"0 to 50": 25, "50 to 100": 41, "100 to 150": 16, "150 to 200": 7, "200 to 250": 3, "250 to 300": 3, "300 to 350": 1, "over 350": 5}, "percent_of_heat_by_branch": {"1": 23, "2": 17, "3": 14, "4": 6, "5": 4, "6": 4, "7 to 84": 32}, "modes_that_carry_the_most_heat": [{"branch": 1, "at": "q = (1/3, 1/13, 1/5)", "equivalent_wavevectors": 8, "frequency_cm-1": 50, "speed_km_per_s": 3.6, "lifetime_ps": 6.7, "percent_of_heat": 2.8}, {"branch": 3, "at": "q = (0, 1/13, 1/5)", "equivalent_wavevectors": 4, "frequency_cm-1": 60, "speed_km_per_s": 5.6, "lifetime_ps": 5.4, "percent_of_heat": 2.6}, {"branch": 1, "at": "q = (0, 1/13, 0)", "equivalent_wavevectors": 2, "frequency_cm-1": 17, "speed_km_per_s": 2.4, "lifetime_ps": 50, "percent_of_heat": 2.4}, {"branch": 3, "at": "q = (0, 1/13, 0)", "equivalent_wavevectors": 2, "frequency_cm-1": 48, "speed_km_per_s": 6.1, "lifetime_ps": 6.1, "percent_of_heat": 2.0}, {"branch": 2, "at": "q = (0, 0, 1/5)", "equivalent_wavevectors": 2, "frequency_cm-1": 31, "speed_km_per_s": 4.3, "lifetime_ps": 14, "percent_of_heat": 2.0}, {"branch": 1, "at": "q = (1/3, 1/13, 2/5)", "equivalent_wavevectors": 8, "frequency_cm-1": 58, "speed_km_per_s": 4.0, "lifetime_ps": 4.5, "percent_of_heat": 1.9}, {"branch": 2, "at": "q = (0, 1/13, 0)", "equivalent_wavevectors": 2, "frequency_cm-1": 23, "speed_km_per_s": 3.3, "lifetime_ps": 20, "percent_of_heat": 1.9}, {"branch": 3, "at": "q = (0, 0, 1/5)", "equivalent_wavevectors": 2, "frequency_cm-1": 51, "speed_km_per_s": 7.0, "lifetime_ps": 5.0, "percent_of_heat": 1.9}], "heat_capacity_weighted_anharmonic_linewidth_percent_of_frequency": 4.5, "cubic_forces_at_classical_thermal_displacements_percent_of_harmonic": 20, "four_phonon_percent_of_heat_carrying_phonons_scattering": 16, "tunnelling_percent_of_conductivity": 20}, "ground_state": {"method": "r²SCAN", "program": "dft", "energy_above_hull_meV_per_atom": 31, "magnetic_order": "none"}, "notes_on_the_results": {"notes": ["The conductivity would be 18% higher without four-phonon scattering, and 1% lower in the relaxation-time approximation.", "Our own correction for the longest sound waves, which phono3py's mesh samples poorly, gives 10% of the conductivity.", "The grains' walls are taken to scatter every phonon. The conductivity in grains includes 0.57 W/(m K) of tunnelling, which was calculated again with the walls' scattering added to the modes' widths. The values by axis within one grain include tunnelling.", "Tunnelling isn't calculated again for the mean values without four-phonon scattering and with one isotope of each element, but is held at 0.57 W/(m K).", "By the fitted force constants, the lowest optical mode at Γ is 59 cm⁻¹, moving the atoms mostly along b, with 57% of its kinetic energy on Sr, 27% on O and 16% on Sc; and the lowest mode of the waves that double the cell, at q = (0, 0, 1/2), is 36 cm⁻¹, moving the atoms mostly along b, with 45% of its kinetic energy on Sr, 30% on O and 22% on Sc. Under 40 cm⁻¹ the fit can be off by tens of cm⁻¹, and can hide a weak instability. A mode can be low because its atoms are heavy, so these shares needn't show which atom is held most loosely.", "At 600 K its phonons are strongly damped. Heat then also shifts their frequencies, which is left out, and can change the value by a third or more.", "A separate calculation of its harmonic spectrum, by frozen waves, found no imaginary mode at its own wavevectors."]}, "run_times": {"this_property": ["Drawing of randomly displaced supercells: 4 s on 4 vCPUs (AMD EPYC).", "r²SCAN single point, 54 runs: from 8 s (140 atoms, 1 k-point) to 36 s (140 atoms, 2×2×2 k-mesh) on 16 vCPUs (AMD EPYC), summing to 16 min.", "r²SCAN DFPT permittivity and Born charges with their ground state (28 atoms, 32 k-points, further k-points of its own for the field's response): 19 s on 16 vCPUs (AMD EPYC).", "phono3py and FourPhonon, phonon Boltzmann transport with three-phonon scattering and randomly sampled four-phonon processes, after a fit of force constants to given forces (28 atoms, 195 three-phonon q-points): 6.1 min on 16 vCPUs (Intel Xeon).", "Together these used 5.9 vCPU-hours."]}}